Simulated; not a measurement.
{"formula": "NpICl3", "space_group": "P2_1/m", "property": "magnetic ordering temperature, exchange couplings and magnons", "method": {"name": "r²SCAN+rVV10 fit to collinear orders' energies, with a classical Monte Carlo", "program": "The DFT code and UppASD 6.0.2", "known_error": "Our tests had too few crystals with such spins to give its error."}, "notes": ["The couplings are from the energies of collinear orders, with the relaxed crystal held. 15 runs were made, in cells of up to 20 atoms. The k-meshes have 16 to 36 points.", "The Curie–Weiss temperature is much rougher than an ordering temperature, and can have the wrong sign where couplings compete.", "With the same couplings, quantum spins S would have mean-field and Curie–Weiss temperatures (S + 1)/S times as large as these classical ones.", "The remaining notes are on the crystal's structure and ground state.", "A partly filled 5f shell has several states in r²SCAN, and a calculation can end in one that is up to 0.1 eV per atom above the lowest, with another gap and another ranking of the magnetic orders.", "The ground state's moments on neptunium are the spins alone, without the orbital moments that spin–orbit coupling brings. The real moments on neptunium, and their order, may be quite different, or they may vanish.", "r²SCAN puts the filled 5f levels of neptunium too high and the empty ones too low, so the real gap may be much wider than r²SCAN's, as it was by 1.5 to 2 eV in our tests of three dioxides.", "r²SCAN+rVV10 can choose the wrong magnetic order, or give one to a crystal that really has none."], "caution": "Some of these results are doubtful; see the notes after them.", "values": {"neel_temperature_K": null}, "structure": {"cell": {"a": 6.187, "b": 8.281, "c": 6.504, "beta": 87.4}, "sites": [["Np", "2e", 0.0114, 0.25, 0.0059], ["I", "2e", 0.7162, 0.25, 0.6721], ["Cl", "2e", 0.2719, 0.25, 0.287], ["Cl", "4f", 0.2183, 0.503, 0.824]], "relaxed_in": "r²SCAN+rVV10", "starting_structure": "a calculated one from the Alexandria database"}, "ground_state": {"method": "r²SCAN+rVV10", "program": "dft", "energy_above_hull_meV_per_atom": 151, "magnetic_order": "antiferromagnetic"}, "notes_on_the_results": {"notes": ["Because of the f moments of Np, none of the figures below is given as a value.", "They are fitted to E = −Σ J e·e over pairs of unit vectors, so a positive J favours parallel spins. There are 6 couplings, out to 8.3 Å, which take in those of longer bonds. Of the couplings, 4 are too small to tell from none, and taken as none. The fit has no separate term for 2 bonds within that reach. The fit misses the energies by 1.2 meV per spin, where those energies span 180 meV per spin. The spins are Np 3.0 μB, by the orders' net moments. Spin–orbit coupling is left out, and the functional describes the f moments of Np badly, so what follows may be far from the truth.", "The chief couplings in meV, each with the first atom's number of such neighbours: Np–Np +90.1 (2 at 4.14 Å), −44.6 (2 at 8.28 Å).", "All of one atom's couplings add up to: Np +90.9 meV.", "Cooled in UppASD, the model ends in a spiral or canted state, 22 meV per spin below this order. That gain is 32.5% of the cooled state's energy. In that state the Np–Np pairs at 4.14 Å that are parallel in this order have a mean cosine of +0.50, and the Np–Np pairs at 8.28 Å that are parallel in this order have a mean cosine of −0.50.", "In a classical Monte Carlo (UppASD) the cooled state orders at 13 K, against 521 K in mean field. That state isn't the collinear order that was calculated. Its couplings of over a twentieth of the strongest join the spins only into chains. The Monte Carlo's figure then rests on what little holds the order together, and on the shape of the sample that was simulated, so it isn't given as a value. Whether and where the real crystal orders would also depend on quantum fluctuations and on the anisotropy, which is left out. The Curie–Weiss temperature is +352 K."]}, "run_times": {"this_property": ["r²SCAN+rVV10 single point, 13 runs (20 atoms, spin-polarised): from 48 s (18 k-points) to 11 min (16 k-points) on 16 vCPUs (AMD EPYC), summing to 44 min.", "r²SCAN+rVV10 single point, 2 runs (10 atoms, 36 k-points, spin-polarised): 2.5 to 8.0 min each on 4 vCPUs (AMD EPYC).", "UppASD, classical Heisenberg Monte Carlo temperature scan with the model's ground state (4 spins and 8 couplings per cell, supercells of some thousands of spins): 1.7 min on 16 vCPUs (AMD EPYC).", "Together these used 13 vCPU-hours."]}}